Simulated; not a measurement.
{"material": "amorphous Sb₁₈Se₈₂", "family": "infrared chalcogenide glasses", "design": {"base": "Se", "second": "Sb", "second_percent": 18, "third": null, "third_percent": 0, "fourth": null, "fourth_percent": 0}, "nominal_atomic_percent": {"Sb": 18.0, "Se": 82.0}, "method": "A learned potential (a NEP) made 4 melts of about 100 atoms at 1400 K. The DFT code then cooled them on r²SCAN+rVV10's own forces, from 1200 to 300 K at 14 K/ps under 0.3 GPa, at Γ, with large-core PAW datasets, a cutoff of 300 eV, a smearing of 0.15 eV, steps of 10 fs and a loose convergence of the electrons. It then relaxed the atoms and the volume at 0 K, with its usual datasets. The load was chosen to bring six trial glasses near their measured densities when a learned potential cooled them. So fast a quench leaves more disorder than a real glass has, and the composition may really crystallise or unmix. The DFT code calculated the cells in r²SCAN+rVV10 at Γ, without spin. A cell counts as relaxed if no force is over 0.15 eV/Å. A learned potential proposes how the ions follow a strain or a field, and directions in which it slides are pinned. That can leave one cell's modulus a fifth too high. The moduli are Voigt's averages, an upper bound. Neighbours are counted within 0.4 Å of the sum of their covalent radii but not across four-membered rings, and their means are over the atoms. The mean bond length averages each kind of bond's median. The formation energy is from the elements' crystals, in the same build and at the same cutoff but on their own k-meshes, with no correction. The electrons' responses are plain r²SCAN's. ε∞ and the Born charges are by perturbation theory, on a shifted 2×2×2 mesh. The spectrum is the DFT code's, of independent electrons on a 2×2×2 mesh, with the empty bands raised by HSE06's shift. Tauc's line is fitted where α is 100,000 to 400,000 per cm. The index is at 1550 nm, from that spectrum alone. The index leaves out the defects' absorption, below the Tauc gap or under 0.25 eV in r²SCAN. From that cut up to the foot of the range of Tauc's fit, or to 0.2 eV above the cut if that is higher, ε₂ is capped by a curve of Tauc's form, (1 − cut/E)², which is scaled to meet the spectrum there, so that ε₂ falls to zero with no step. That shape is a choice. The index's standard error holds the cut and the cap still. A nearly gapless cell's index can be a fifth from the others'. In plain r²SCAN the mean gap of the cells is 1.10 eV at Γ, but 0.95 eV on the spectrum's mesh, so a gap at Γ can overstate a cell's band gap.", "check_against_measurements": "None of these values has been checked against measurements.", "density_g_per_cm3": {"mean": 4.568, "standard_error": 0.048, "cells": 4}, "youngs_modulus_gpa": null, "refractive_index": {"mean": 2.802, "standard_error": 0.039, "cells": 4}, "static_dielectric_constant": {"mean": 12.089, "standard_error": 0.796, "cells": 4}, "tauc_gap_ev": {"mean": 1.491, "standard_error": 0.071, "cells": 4}, "mean_coordination": {"mean": 2.21, "standard_error": 0.013, "cells": 4}, "mean_bond_length_angstrom": {"mean": 2.492, "standard_error": 0.004, "cells": 4}, "formation_energy_ev_per_atom": {"mean": -0.025, "standard_error": 0.001, "cells": 4}, "reuss_lower_bound_on_youngs_modulus_gpa": null, "neighbours": {"Sb": {"Se": {"number": 3.083, "median_distance_angstrom": 2.624}}, "Se": {"Sb": {"number": 0.677, "median_distance_angstrom": 2.624}, "Se": {"number": 1.341, "median_distance_angstrom": 2.36}}}, "spectrum": {"note": "Near and below the gap it includes the defect states that so fast a quench leaves. There one cell's transition can dominate, and so coarse a mesh can exaggerate it.", "photon_energy_ev": [0.5, 1.0, 1.5, 2.0, 2.5, 3.0, 3.5, 4.0, 4.5], "epsilon_2": [0.0, 0.581, 0.422, 2.131, 5.321, 7.899, 9.468, 9.783, 9.249]}, "each_cells_hse06_gap_between_levels_at_gamma_ev": [1.512, 1.744, 1.213, 1.858], "hse06_shift_of_the_spectrum_ev": 0.51, "each_cells_refractive_index": [2.833, 2.781, 2.886, 2.704], "notes_on_the_results": {"why_null": "Values of youngs_modulus_gpa and reuss_lower_bound_on_youngs_modulus_gpa that aren't known to be sound are left out.", "remarks": ["HSE06's highest filled and lowest empty levels at Γ may be a defect's.", "HSE06's shift is how much further apart it puts the six levels on each side of the gap, on average, than r²SCAN does.", "Tauc's line is fitted to the cells' mean r²SCAN spectrum of independent electrons, raised by HSE06's shift, where α is 100,000 to 400,000 cm⁻¹.", "The cells that have a spectrum have a mean density of 4.568 g/cm³.", "The index depends on the place and the shape of its cut. With a linear ramp from 0.2 eV below the cut to 0.2 eV above it, in place of the cap, it would be 2.814."]}, "run_times": ["melt and quench on a learned NEP in LAMMPS, and an anneal on PET-MAD-S 1.6, of which only 4 hot melts are used here, 6 runs (100 atoms): 727 to 842 s each on 4 vCPUs (Intel Xeon).", "r²SCAN+rVV10 dynamics in the DFT code, for one of a quench's four stages, 16 runs (100 atoms): 172 to 290 s each on one H100.", "r²SCAN+rVV10 relaxation, 4 runs (100 atoms): 373 to 1,116 s each on 8 vCPUs (Intel Xeon).", "r²SCAN optical spectrum and HSE06 levels in the DFT code, 4 runs (100 atoms): 121 to 778 s each on 16 vCPUs (AMD EPYC, Intel Xeon).", "r²SCAN+rVV10 elastic constants in the DFT code, with the ions' moves proposed by the learned potential PET-MAD-S 1.6, 4 runs (100 atoms): 208 to 418 s each on 16 vCPUs (AMD EPYC, Intel Xeon).", "r²SCAN response to a field in the DFT code, 4 runs (100 atoms): 21 to 31 s each on one H100.", "r²SCAN+rVV10 force constants in the DFT code, along moves proposed by the learned potential PET-MAD-S 1.6, 4 runs (100 atoms): 139 to 266 s each on 16 vCPUs (AMD EPYC)."]}